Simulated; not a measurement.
{"formula": "Y2CrAlC", "space_group": "P4/mmm", "property": "magnetic moments under pressure", "method": {"name": "r²SCAN, from cells of slightly less and more volume with the shape and atoms relaxed, at 0 K", "program": "dft", "known_error": "In our tests of r²SCAN on three strongly magnetic metals, the net moment's fall with pressure was within 12% of the measured one in two of them, but three times too small in YFe₂, and in 29 crystals whose d ln m/d ln V was 1 or more, another meta-GGA found no magnetic order in half, and typically differed by a factor of two in the rest."}, "notes": ["The remaining notes are on the crystal's structure and ground state.", "r²SCAN puts the magnetic metals Cr, Fe and Co too low in energy beside many of their compounds, so one that has been made can seem unstable, most of all where that element is among its competing phases.", "r²SCAN can give a metal moments that are too large, or that the real one lacks, and can choose the wrong order."], "structure": {"cell": {"a": 4.986, "c": 3.919}, "sites": [["Y", "2e", 0, 0.5, 0.5], ["Cr", "1a", 0, 0, 0], ["Al", "1c", 0.5, 0.5, 0], ["C", "1b", 0, 0, 0.5]], "relaxed_in": "r²SCAN", "starting_structure": "a calculated one from the Alexandria database"}, "values": {"log_moment_slope_with_log_volume": 0.87, "hydrostatic_bulk_modulus_GPa": 92.4}, "ground_state": {"method": "r²SCAN", "program": "dft", "energy_above_hull_meV_per_atom": 61, "magnetic_order": "antiferromagnetic"}, "notes_on_the_results": {"notes": ["With 2% less and more volume (steps of 0.02 in ln V), and the shape and atoms relaxed, in the same magnetic order, the pressure changes by +1.92 and −1.77 GPa, which is a bulk modulus of 92.4 GPa. Each 1% of volume changes a by 0.37% and c by 0.27%.", "The integral of the spin density's size, which is 0.79 μB per atom, changes by −1.76% when squeezed and by +1.72% when stretched, so d ln m/d ln V is 0.87."]}, "run_times": {"this_property": ["r²SCAN relaxation in a fixed cell, 7 runs (10 atoms, 448 k-points, spin-polarised, 1 step): 12 to 16 s each on 16 vCPUs (Intel Xeon), summing to 94 s."]}}